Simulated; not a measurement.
{"formula": "Ca2(OH)2BrCl", "space_group": "P3m1", "property": "Bader charges", "method": {"name": "r²SCAN, with Bader's analysis of the density", "program": "our DFT code", "known_error": "In our tests on over 100 crystals, our DFT code's and VASP's mean charges of an element differed by 0.01 e in the median, and by about 0.3 e at most, in perchlorates, where our DFT code's match a calculation with all the electrons."}, "notes": ["A Bader charge is not an oxidation state: in a salt it's usually smaller, and in an alloy it also counts how the atoms share the space.", "Our own script averages the atoms' charges, and gives any maximum of the density on a bond between two like atoms of a non-metal or metalloid to those atoms.", "The remaining notes are on the crystal's structure and ground state.", "The gap in r²SCAN is typically 20 to 30% too narrow, by our tests."], "values": {"mean_charges_e": {"Ca": 1.61, "O": -1.37, "H": 0.57, "Br": -0.79, "Cl": -0.82}, "mean_basin_volumes_Å3": {"Ca": 12.9, "O": 18.0, "H": 2.4, "Br": 35.3, "Cl": 30.9}}, "structure": {"cell": {"a": 3.898, "c": 10.09}, "sites": [["Ca", "1a", 0, 0, 0], ["Ca", "1b", "1/3", "2/3", 0.4823], ["O", "1c", "2/3", "1/3", 0.4199], ["O", "1c", "2/3", "1/3", 0.9367], ["H", "1c", "2/3", "1/3", 0.3241], ["H", "1c", "2/3", "1/3", 0.8408], ["Br", "1a", 0, 0, 0.6789], ["Cl", "1b", "1/3", "2/3", 0.1781]], "relaxed_in": "r²SCAN", "starting_structure": "a calculated one from the Open Quantum Materials Database"}, "ground_state": {"method": "r²SCAN", "program": "our DFT code", "energy_above_hull_meV_per_atom": 1, "magnetic_order": "none"}, "run_times": {"this_property": ["Our DFT code, r²SCAN single point with Bader charges (8 atoms, 400 k-points): 7 s on 4 vCPUs (AMD EPYC)."]}}